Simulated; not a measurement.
{"formula": "BaCaCuO3", "space_group": "C2/m", "property": "refractive index and optical absorption", "method": {"name": "r²SCAN by independent particles, moved to HSE06's gap, without excitons, local fields, phonons or spin–orbit coupling", "program": "dft", "known_error": "We have no test on magnets, and in our tests on 54 other crystals with direct gaps over 1.2 eV, it missed the refractive index measured below the gap by 3% on average."}, "notes": ["The onsets share the error of HSE06's gap. In our tests on nine magnetic oxides of copper, HSE06's gap was always wider than the measured one, by 1.4 eV on average.", "The remaining notes are on the crystal's structure and ground state.", "r²SCAN can choose the wrong magnetic order, or give one to a crystal that really has none."], "caution": "Some of these results are doubtful; see the notes after them.", "structure": {"cell": {"a": 12.998, "b": 3.91, "c": 7.148, "beta": 105.47}, "sites": [["Ba", "4i", 0.1447, 0, 0.0771], ["Ca", "4i", 0.1484, 0, 0.5685], ["Cu", "4i", 0.498, 0, 0.7137], ["O", "4i", 0.001, 0, 0.2859], ["O", "4i", 0.3418, 0, 0.6483], ["O", "4i", 0.3481, 0, 0.2024]], "relaxed_in": "r²SCAN", "starting_structure": "a calculated one from the Alexandria database"}, "values": {"refractive_index_at_long_wavelengths": 2.17, "electronic_permittivity": 4.8, "refractive_index_at_589_nm": 2.32, "refractive_index_at_589_nm_by_polarisation": {"along c": 1.95, "perpendicular to the bc plane": 2.11, "along b": 2.9}, "birefringence_at_long_wavelengths": 0.636, "birefringence_at_589_nm": 0.949, "abbe_number": 8.4, "onset_of_direct_absorption_at_1_per_μm_eV": 3.28, "onset_above_band_gap_eV": 0.66, "onset_of_direct_absorption_at_10_per_μm_eV": 3.31, "direct_absorption_at_589_nm_per_μm": 0, "efficiency_of_an_ideal_solar_cell_0.5_μm_thick_by_direct_absorption_percent": 1.9}, "ground_state": {"method": "r²SCAN", "program": "dft", "energy_above_hull_meV_per_atom": 39, "magnetic_order": "antiferromagnetic"}, "notes_on_the_results": {"notes": ["Every transition is moved up by 2.13 eV, which makes the least direct gap 3.25 eV, as in HSE06. The band gap in HSE06 is 2.61 eV, and without phonons nothing is absorbed between the two.", "The transition across r²SCAN's least direct gap is forbidden or nearly so: its Kane energy 2|p|²/m is under 0.01 eV. The first transition at that point whose mean Kane energy is 1 eV or more lies 0.10 eV higher. But absorption is strong just above that gap, so the transition across the least direct gap doesn't describe the edge.", "Some polarisation reaches 1 per μm at 3.26 eV, and at 4.51 eV all of them do, a spread of 1.24 eV. The first polarisation lies at 5° from b and the last along c, 88° apart.", "Up to 10 eV, the mean ε₂, smoothed, has peaks of 14 at 3.4 eV, 5.2 at 6.4 eV and 2.8 at 7.9 eV.", "The mean indices, the absorption, its onsets and the efficiency are from n and k averaged over the three principal polarisations, whose permittivities are the eigenvalues of the complex tensor. The electronic permittivity is the mean of those eigenvalues in the static limit, and so needn't be the mean index squared.", "Sunlight (AM1.5G) offers 4.9 mA/cm² above the band gap of 2.61 eV, of which a film 500 nm thick on a mirror, with no reflection at its front, absorbs 0.9 by direct transitions. With only the radiative loss of a perfect absorber with that gap, a film's efficiency would be 1.9%. With so indirect a gap a real film also absorbs with a phonon's help, as silicon does, and could be far more efficient. That is as uncertain as the absorption near the edge.", "The shift exceeds the gap that it corrects, so the strength of the absorption near the edge is uncertain. Where that absorption is strong, the index is uncertain too, even at long wavelengths. In a magnet one shift for all transitions is crude, and those within an ion's own shell, which colour many such crystals, are missing.", "The remaining notes are on the crystal's structure and ground state.", "Without a U, the gap in r²SCAN of a compound with moments on an open d shell can be several times too narrow."]}, "run_times": {"this_property": ["HSE06 single point with band energies (24 atoms, 18 k-points, bands at 10 k-points, spin-polarised): 81 s on 16 vCPUs (AMD EPYC).", "r²SCAN single point with independent-particle optics, 2 runs (24 atoms, 120 k-points, spin-polarised): 55 s (1 k-point for the optics, 72 empty bands) and 3.7 h (114 empty bands) on 16 vCPUs (AMD EPYC).", "Together these used 61 vCPU-hours."]}}